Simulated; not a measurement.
{"formula": "BaSr3S4", "space_group": "Cmmm", "property": "lattice thermal conductivity", "of": {"temperature_K": 300}, "method": {"name": "the phonons' Boltzmann equation with three-phonon, four-phonon and isotope scattering, and wave-like tunnelling between branches, on forces from r²SCAN+rVV10", "program": "The DFT code, phono3py 4.13 and FourPhonon 1.3, with our own scripts for the force constants", "known_error": "In our test of r²SCAN near 300 K on 44 crystals that are bonded in three dimensions, it lay typically 13% above single crystals' measured values and 50% above polycrystals', and one in ten was off by a factor of 2."}, "notes": ["Ba and Sr are ordered here on sites with like surroundings, over which a real sample may mix them at random. The conductivity is the ordered model's. Scattering by disorder is left out, so the disordered alloy's may be several times lower, above all where it mixes unlike masses.", "The conductivity is a mean over directions, for the perfect lattice as it is at 0 K, whether or not that survives to this temperature.", "The force constants were fitted to the forces in 140 randomly displaced supercells, with Born charges found by perturbation theory with r²SCAN.", "The strongest bonds set the cubic forces' share, which says little of a loosely held atom.", "The carriers' medians are weighted by the heat that each mode carries, and that of the free path needn't be the product of the other two. These medians follow whichever modes still carry the heat, so more scattering can raise them.", "Branches are counted from the lowest at each wavevector.", "The phonons' mesh has 1,530 wavevectors, and a listed mode's share of the heat is that of all its equivalent wavevectors together. The modes nearest Γ also stand for the longer waves that the mesh misses, so their shares, and those of the lowest frequencies, depend on the mesh.", "Tunnelling between branches is in the conductivity, and is left out of the shares of the heat and of the medians.", "An element's sites are numbered in the order in which the structure lists them.", "Wavevectors q are in the reciprocal axes of the conventional cell. After ≡ comes the shortest equivalent one.", "The remaining notes are on the crystal's structure and ground state.", "The gap in r²SCAN+rVV10 is typically 20 to 30% too narrow, by our tests."], "structure": {"cell": {"a": 8.655, "b": 12.23, "c": 4.321}, "sites": [["Ba", "2a", 0, 0, 0], ["Sr", "2b", 0.5, 0, 0], ["Sr", "4f", 0.25, 0.25, 0.5], ["S", "4h", 0.2598, 0, 0.5], ["S", "4i", 0, 0.2547, 0]], "relaxed_in": "r²SCAN+rVV10", "starting_structure": "a calculated one from the Alexandria database"}, "values": {"conductivity_W_per_m_K": 6.9, "conductivity_by_axis_W_per_m_K": {"a": 6.8, "b": 6.1, "c": 7.7}, "isotopically_pure_conductivity_W_per_m_K": 6.9, "conductivity_in_100_nm_grains_W_per_m_K": 3.7, "conductivity_by_axis_within_one_100_nm_grain_W_per_m_K": {"a": 3.7, "b": 3.3, "c": 4.2}, "frequency_below_which_heat_is_carried_in_100_nm_grains_cm-1": {"50%": 73, "90%": 143}, "percent_of_heat_by_the_lowest_three_branches_in_100_nm_grains": 59, "lattice_thermal_diffusivity_mm2_per_s": 5.0, "isochoric_heat_capacity_MJ_per_m3_K": 1.38, "heat_carriers": {"median_free_path_nm": 68, "median_speed_km_per_s": 2.4, "median_lifetime_ps": 24, "percent_of_heat_capacity_that_carries_half_the_heat": 0.99}, "frequency_below_which_heat_is_carried_cm-1": {"50%": 47, "90%": 127}, "percent_of_heat_by_frequency_cm-1": {"0 to 20": 17, "20 to 40": 26, "40 to 60": 18, "60 to 80": 15, "80 to 100": 7, "100 to 120": 5, "120 to 140": 6, "140 to 160": 4, "over 160": 3}, "percent_of_heat_by_branch": {"1": 41, "2": 19, "3": 16, "4": 2, "5": 2, "6": 1, "7 to 24": 18}, "modes_that_carry_the_most_heat": [{"branch": 1, "at": "q = (1/9, 1/5, 1/17)", "equivalent_wavevectors": 8, "frequency_cm-1": 21, "speed_km_per_s": 2.5, "lifetime_ps": 310, "percent_of_heat": 3.8}, {"branch": 1, "at": "q = (1/9, 0, 1/17)", "equivalent_wavevectors": 4, "frequency_cm-1": 15, "speed_km_per_s": 2.4, "lifetime_ps": 520, "percent_of_heat": 3.1}, {"branch": 1, "at": "q = (0, 0, 1/17)", "equivalent_wavevectors": 2, "frequency_cm-1": 12, "speed_km_per_s": 2.5, "lifetime_ps": 730, "percent_of_heat": 2.8}, {"branch": 2, "at": "q = (0, 1/5, 0)", "equivalent_wavevectors": 2, "frequency_cm-1": 14, "speed_km_per_s": 2.5, "lifetime_ps": 600, "percent_of_heat": 2.8}, {"branch": 2, "at": "q = (1/9, 0, 1/17)", "equivalent_wavevectors": 4, "frequency_cm-1": 16, "speed_km_per_s": 2.5, "lifetime_ps": 430, "percent_of_heat": 2.7}, {"branch": 1, "at": "q = (0, 1/5, 0)", "equivalent_wavevectors": 2, "frequency_cm-1": 14, "speed_km_per_s": 2.4, "lifetime_ps": 590, "percent_of_heat": 2.7}, {"branch": 1, "at": "q = (1/9, 0, 0)", "equivalent_wavevectors": 2, "frequency_cm-1": 11, "speed_km_per_s": 2.5, "lifetime_ps": 700, "percent_of_heat": 2.4}, {"branch": 3, "at": "q = (1/9, 0, 0)", "equivalent_wavevectors": 2, "frequency_cm-1": 21, "speed_km_per_s": 4.9, "lifetime_ps": 110, "percent_of_heat": 1.5}], "heat_capacity_weighted_anharmonic_linewidth_percent_of_frequency": 1.3, "cubic_forces_at_classical_thermal_displacements_percent_of_harmonic": 18, "four_phonon_percent_of_heat_carrying_phonons_scattering": 7, "tunnelling_percent_of_conductivity": 2}, "ground_state": {"method": "r²SCAN+rVV10", "program": "dft", "energy_above_hull_meV_per_atom": 16, "magnetic_order": "none"}, "notes_on_the_results": {"notes": ["The conductivity would be 8% higher without four-phonon scattering, and unchanged in the relaxation-time approximation.", "Our own correction for the longest sound waves, which phono3py's mesh samples poorly, gives 11% of the conductivity.", "The grains' walls are taken to scatter every phonon. The conductivity in grains includes 0.13 W/(m K) of tunnelling, which was calculated again with the walls' scattering added to the modes' widths. The values by axis within one grain include tunnelling.", "By the fitted force constants, the lowest optical mode at Γ is 78 cm⁻¹, moving the atoms mostly along a, with 48% of its kinetic energy on Sr (43% on Sr2), 36% on Ba and 15% on S (11% on S2); and the lowest mode of the waves that double the cell, at the zone-boundary point q = (1, 0, 0) ≡ (0, 1, 0), is 54 cm⁻¹, moving the atoms mostly along c, with 59% of its kinetic energy on Ba, 24% on Sr (24% on Sr1) and 17% on S (17% on S1). A mode can be low because its atoms are heavy, so these shares needn't show which atom is held most loosely.", "A separate calculation of its harmonic spectrum, by frozen waves, found no imaginary mode at its own wavevectors."]}, "run_times": {"this_property": ["Drawing of randomly displaced supercells: 1 s on 4 vCPUs (AMD EPYC).", "r²SCAN+rVV10 single point, 124 runs: from 6 s (32 atoms, 2×2×2 k-mesh) to 14 s (40 atoms, 12 k-points) on 16 vCPUs (AMD EPYC), summing to 19 min.", "r²SCAN+rVV10 single point, 20 runs (24 atoms): from 7 s to 15 s (both of those: 2×2×2 k-mesh) on 4 vCPUs (AMD EPYC), summing to 3.9 min.", "r²SCAN DFPT permittivity and Born charges with their ground state (8 atoms, 80 k-points, further k-points of its own for the field's response): 8 s on 16 vCPUs (AMD EPYC).", "phono3py and FourPhonon, phonon Boltzmann transport with three-phonon scattering and randomly sampled four-phonon processes, after a fit of force constants to given forces (8 atoms, 1,530 three-phonon q-points): 3.7 min on 16 vCPUs (AMD EPYC).", "Together these used 6.3 vCPU-hours."]}}